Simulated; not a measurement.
{"formula": "ZrSe2", "space_group": "P-3m1", "property": "point defect", "of": {"defect": "Ho on Zr's site"}, "method": {"name": "HSE06 supercell at one k-point, with the atoms held where r²SCAN+rVV10 left them after a search in PBEsol, and corrected for its size, with the 4f electrons of Ho held in the core, as many as Ho³⁺ has", "program": "VASP 6.6.1, with our DFT code for the band gap and the permittivities, and pydefect 0.10.1 for the correction", "known_error": "This sort of defect wasn't checked systematically, but donors' levels deeper than 0.1 eV were 0.3 eV from measured ones on average, and anion vacancies' 0.5 eV; any level at which the 4f shell of Ho gains or loses an electron is missing, and so is any charge that needs one."}, "notes": ["Charges from +1 to −1 were calculated, in a supercell of 54 atoms whose images lie 11.4 Å apart. There, at one mean-value k-point, away from Γ, VASP relaxed seven defect structures with PBEsol, and then, with r²SCAN+rVV10, the best at each charge that the defect held. A relaxation stops, often at its first step in the second functional, once it is predicted to gain under 4 meV more in the first or 8 meV in the second, and that gain is counted. One that runs out of steps may have up to 50 meV left. The size correction (after Kumagai and Oba) uses a static permittivity of 7 to 58 by axis.", "The 4f electrons of Ho are held in the core, so any band edge, level or trapping that they would bring is left out.", "Only the nearest neighbours are listed, so longer bonds may be left out.", "A shallow level's depth isn't the hybrid's own, since the model takes its mass and permittivity from the study in r²SCAN."], "caution": "Some of these results are doubtful; see the notes after them.", "structure": {"cell": {"a": 3.788, "c": 6.183}, "sites": [["Zr", "1a", 0, 0, 0], ["Se", "2d", "1/3", "2/3", 0.2537]], "relaxed_in": "r²SCAN+rVV10", "starting_structure": "a calculated one from the Materials Project"}, "values": {"host_band_gap_eV": 0.96, "stable_charges": [0, -1], "transition_levels": [{"charges": "0/-1", "above_valence_band_eV": 0.0, "below_conduction_band_eV": 0.96, "kind": "shallow acceptor"}]}, "ground_state": {"method": "r²SCAN+rVV10", "program": "our DFT code", "energy_above_hull_meV_per_atom": 0, "magnetic_order": "none"}, "notes_on_the_results": {"notes": ["VASP then ran HSE06 on two of the defect's structures and on the perfect cell, with the atoms held. Those are the states that were stable in r²SCAN or might become so, and the hybrid hasn't tested any other charge. The valence-band top is the perfect cell's highest level, moved by r²SCAN's step from its k-point to the true top, and the gap of 1.0 eV is HSE06's by our DFT code.", "As the Fermi level rises through the gap, the defect's charge goes from 0 to −1. (0/−1) is shallow: no deeper state of its hole was found, and a hydrogen-like model with a calculated band mass of 0.46 free-electron masses binds it by under 0.01 eV. No positive state was found to be stable in the gap.", "Counting from the valence-band top, the study from r²SCAN+rVV10's energies, in the same gap, has (0/−1) shallow, under 0.01 eV from the valence-band top by a hydrogen-like model.", "At a charge of −1, it has 6 Se at 2.79 Å, where Zr had 6 Se at 2.69 Å.", "In HSE06 some of the charge is in a band at a charge of 0, so that state is left out.", "These further numbers aren't settled. A state at a charge of 0 isn't counted, since some of the charge is in a band. If it is counted, then by HSE06's own states, at 0 and −1, (0/−1) lies 0.08 eV inside the valence band. The energy of so spread a hole depends on the cell. At its one k-point, the perfect crystal's highest filled level lies 0.25 eV below the valence-band top, and the hole gains up to 0.09 eV by exchange with itself.", "The remaining notes are on the crystal's structure and ground state.", "At its size, the gap in r²SCAN+rVV10 is typically 20 to 40% too narrow, by our tests, and can be under half the real one."]}, "run_times": {"this_property": ["Our DFT code, r²SCAN single point, 2 runs (3 atoms): 5 s (144 k-points) and 7 s (576 k-points) on 4 vCPUs (Intel Xeon).", "Our DFT code, r²SCAN single point with band energies, 4 runs (3 atoms): from 4 s (320 k-points, bands at 12 k-points) to 9 s (320 k-points, bands at 33 k-points) on 4 vCPUs, summing to 25 s.", "Our DFT code, HSE06 single point with band energies (3 atoms, 240 k-points, bands at 3 k-points): 26 s on 16 vCPUs (AMD EPYC).", "Our DFT code, r²SCAN DFPT Γ-point phonons, permittivity and Born charges with their ground state (3 atoms, 320 k-points, 1,352-point k-mesh for the density and further k-points of its own for the field's response): 45 s on 4 vCPUs (AMD EPYC).", "pydefect, finite-size charge corrections, 10 runs: 2 to 4 s each on 4 vCPUs, summing to 28 s.", "Its runs, timed or not, include those on the perfect crystal, and the semilocal search for the defect's structures."]}}